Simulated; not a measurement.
{"property": "binding of a point defect to a dislocation", "host": "GaAs", "host_structure": "zinc-blende", "dislocation": "30° Shockley partial", "burgers_vector": "1/6⟨112⟩, 2.31 Å long", "line": "⟨110⟩", "glide_plane": "{111}", "core": "As core", "form": "glide set, with its core atoms paired along the line", "defect": "Cd in place of Ga", "series": ["Substitutes for Ga, and its vacancy, at the 30° Shockley partial (As core) in GaAs, by defect", "Cd in place of Ga at the dislocations of GaAs, by dislocation"], "definition": "The defect's energy in the perfect crystal less that at its best place found at the core, each over the same cell without it, so that a positive value means attraction. The defect is defined by the atoms added and removed, and may take any shape. The main value has the Fermi level at the middle of each method's own gap, and on each side the charge that HSE06 makes stable there, among those found. The cores' own bands keep their filling.", "cell": "A periodic cell of 576 atoms, 16.0 Å long along the line, has two straight dislocations of opposite sign, joined by a ribbon of intrinsic stacking fault. Each lies 19 Å from the nearest other, and the cell was strained to cancel its mean stress, except along the line. The two cores are chemically unlike, and can carry opposite charges, which shifts each one's electrostatic potential. One dislocation takes the defect.", "method": "Plane-wave PAW DFT in our DFT code, at 0 K, with no vibrations or spin–orbit coupling. Every run has a cutoff of 330 eV (the middle of its fade, and below the program's default for many elements), with our DFT code's larger frozen core for As, and Gaussian smearing of 0.01 eV. r²SCAN relaxed the structures, at its own lattice. The values in HSE06 and a dielectric-dependent r²SCAN hybrid (8.6% exact exchange, which is 1/ε∞ in r²SCAN) are single points on those. Each supercell's energy follows our DFT code's search for lower electronic states, magnetic ones included. The reference is a perfect supercell of 576 atoms with the same length along the line. Forces are under 0.02 eV/Å, at the k-point (¼, ¼, ¼). Charged cells have Kumagai and Oba's correction, with r²SCAN's static permittivity (a mean of 13.7), and the two cells are aligned by the potential at the atoms farthest from the cores. A charge counts only where our own test finds its carriers bound to the defect, and not spread through the cell or along a core. A carrier that only a hybrid's own relaxation would trap is missed.", "search": "At the core the learned potential PET-MAD made 67 relaxations, from unlike sites and from random leaps. At each charge of the main search another learned potential relaxed 47 starts. DFT relaxed 21 structures: the lowest of those and some sites picked for their strain or bonding, and at other charges its own lowest and some with a bond opened. The perfect crystal was searched likewise, with 4 in DFT.", "known_errors": "This kind of calculation missed its small check against measurements. In Si, r²SCAN binds neutral O 44% and neutral B 90% more strongly than measured, and neutral Au 53% more weakly, though measurements average over sites. A weaker check of sites, mostly against images of nitride alloys, passed with 9 of 10: in eight cases in GaN, AlN and diamond (four from one experiment) r²SCAN puts the solute on the observed side of the core, as its size alone would, and in GaN it picks the dislocation that gathers more Al, but not the one that gathers more Mg. Binding energies in other hosts, and the charge levels, are unchecked. In 15 repeats, a cell with 1.8 times the atoms changed r²SCAN's binding by 0.025 eV (3%) on average, and by up to 0.08 eV (20%) for a charged dopant in GaAs. In 5, a longer line changed it by 0.016 eV (1%) on average. In 29 random cases, two searches from different seeds, one twice as wide and neither with exchanges of atoms, gave main values within 0.05 eV in 25. For a vacancy and an interstitial in SiC they differed by 0.6 and 0.7 eV (19 and 66%). In 6 cases the energy at some charge differed by over 0.1 eV, so the other charges and the levels are less sure. On 67 bindings in 14 semiconductors, r²SCAN in VASP differed by 0.024 eV (2%) on average, and at most by 0.18 eV (43%), for Cu in InP. That leaves out five in which VASP ended in another spin state, and those in which it gave no value. In 58 tests of r²SCAN, PBEsol and RPBE on small cells, these settings gave forces within 0.5% of those at 600 eV with the default cores.", "doubts": ["A charged defect's binding here includes the electrostatic potential of a charged line, which depends on the distance to the other core, and in a real crystal on its screening."], "charge": {"at_the_core": -1, "in_the_perfect_crystal": -1}, "binding_energy_eV": {"r²SCAN": 0.55, "HSE06": 0.57, "dielectric-dependent r²SCAN hybrid": 0.58}, "agreement": "All find attraction. They span 0.03 eV, or 5% of their mean size.", "by_charge": {"+1": {"r²SCAN at the core": "leaves holes in a band", "r²SCAN in the perfect crystal": "leaves holes in a band"}, "0": {"r²SCAN at the core": "leaves holes in a band", "r²SCAN in the perfect crystal": "leaves holes in a band"}, "−1": {"r²SCAN at the core": "4 As at 2.60–2.65 Å, 0.0 μB", "r²SCAN in the perfect crystal": "4 As at 2.58 Å, 0.0 μB", "binding_eV": {"r²SCAN": 0.55, "HSE06": 0.57}}, "−2": {"r²SCAN at the core": "4 As at 2.60–2.65 Å, 1.0 μB, but not stable while the clean core is neutral, so the core itself may hold these carriers", "r²SCAN in the perfect crystal": "not calculated"}, "−3": {"r²SCAN at the core": "4 As at 2.58–2.64 Å, 0.0 μB, but not stable while the clean core is neutral, so the core itself may hold these carriers", "r²SCAN in the perfect crystal": "not calculated"}}, "charge_levels": {"about": "Transitions between the charges that count, in eV above the perfect crystal's valence edge, so with no shallow, hydrogen-like ones. HSE06 has only the charges that r²SCAN makes stable in or near its gap, at the core or in the crystal. The core's are given only within the window in which the clean core stays neutral, as judged by the clean array's bands and by opening a bond to trap two carriers.", "r²SCAN": {"crystal's_gap": 0.96, "in_the_perfect_crystal": "none found", "window": [0.1, 0.65], "at_the_core": "none found", "binding_eV_with_the_Fermi_level_at_the_window's_ends": [0.55, 0.55]}, "HSE06": {"crystal's_gap": 1.36, "in_the_perfect_crystal": "none found", "window": [0.12, 0.93], "at_the_core": "none found", "binding_eV_with_the_Fermi_level_at_the_window's_ends": [0.57, 0.57]}}, "by_place": {"about": "r²SCAN's binding at each unlike place that it relaxed, with the charge −1 there and in the perfect crystal. It leaves out 2 where the defect didn't hold that charge or the other dislocation changed, which may be lower.", "columns": ["x from the core's middle (Å)", "y", "the clean site's volume (% over the crystal's)", "nearest atoms", "binding (eV)"], "rows": [[-2.2, 0.1, 8.0, "4 As at 2.60–2.65 Å", 0.55], [1.8, 0.0, 8.4, "4 As at 2.60–2.64 Å", 0.55], [2.1, 0.1, -0.6, "4 As at 2.56–2.59 Å", 0.18], [-8.3, -9.8, 0.0, "4 As at 2.57–2.58 Å", 0.02, "between the dislocations"], [1.0, -6.8, -2.8, "4 As at 2.55–2.56 Å", -0.13]]}, "structures_in_r²SCAN": {"about": "Of the main states. Atoms are given in Å from the guest, with z along the line, and at the core y normal to {111}. The crystal's nearest neighbours are 2.45 Å apart. A Löwdin charge depends on its basis, and suits only a comparison of the two places.", "clean_core": {"period_ang": 8.02, "in_8.02_ang_of_line": {"rings_of_3_4_5_or_7_atoms": {"5": 3}, "atoms_without_their_four_usual_neighbours": {"As bonded to 1 As and 3 Ga": 2}}, "shortest_and_longest_bonds_ang": {"Ga–As": [2.4, 2.56], "As–As": [2.53, 2.53]}, "least_and_greatest_bond_angle_deg": [91, 124]}, "at_the_core": {"ang_from_the_core's_middle": 2.3, "side": "level with its middle", "clean_site's_Voronoi_volume_percent_over_the_crystal's": 8.0, "clean_site's_neighbours": {"As": 4}, "electron's_potential_energy_at_the_clean_site_over_the_far_atoms'_eV": -0.3, "nearest_atoms": "4 As at 2.60–2.65 Å", "ang_off_its_site": 0.06, "host_atoms_that_moved_over_0.3_bonds": 0, "Lowdin_charge_e": 1.27, "moment_added_to_the_cell_muB": 0.0, "charge_correction_eV": 0.06, "atoms": ["Cd 0.00 0.00 0.00", "As 0.31 2.52 0.55", "As -1.18 -0.90 2.14", "As -1.39 -0.94 -2.00", "As 2.13 -1.09 -1.13", "Ga -0.90 3.25 -1.47", "Ga -0.16 -0.05 -3.86", "Ga 2.06 -3.44 -0.44", "Ga -3.59 -0.03 -1.85", "Ga -3.44 -0.04 2.19", "Ga -1.36 -3.33 1.95", "As -0.27 -4.17 -0.13", "Ga -0.22 -0.02 4.20", "Ga -1.43 -3.36 -2.11", "As 0.25 2.38 -3.48", "Ga -0.91 3.29 2.50", "Ga 2.66 3.20 0.82", "As 2.03 -1.09 -3.62", "Ga 4.27 -0.08 -0.76", "As -3.26 2.42 -1.57"]}, "in_the_perfect_crystal": {"nearest_atoms": "4 As at 2.58 Å", "ang_off_its_site": 0.0, "host_atoms_that_moved_over_0.3_bonds": 0, "Lowdin_charge_e": 1.29, "moment_added_to_the_cell_muB": 0.0, "charge_correction_eV": 0.06, "atoms": ["Cd 0.00 0.00 0.00", "As 1.22 -0.86 2.10", "As 1.22 -0.86 -2.10", "As 0.00 2.58 0.00", "As -2.43 -0.86 0.00", "Ga 0.03 -0.02 4.02", "Ga 0.03 -0.02 -4.02", "Ga -3.50 -0.02 -2.00", "Ga -3.50 -0.02 2.00", "Ga -1.15 3.31 2.00", "Ga -1.15 3.31 -2.00", "Ga 2.31 3.31 0.00", "Ga -2.35 -3.28 0.00", "Ga 3.48 -0.02 2.03", "Ga 3.48 -0.02 -2.03", "Ga 1.18 -3.28 2.03", "Ga 1.18 -3.28 -2.03"]}}, "run_times": ["r²SCAN relaxation of the host alone in the dipole's cell, with a search for lower electronic states, in our DFT code (576 atoms): 48 s on one H200.", "a search of a defect's sites and shapes, with the learned potential PET-MAD, 2 runs (576 atoms): 208 to 212 s each on 16 vCPUs (AMD EPYC, Intel Xeon).", "r²SCAN relaxation of the defect in the dipole's cell, with a search for lower electronic states, in our DFT code, 21 runs (576 atoms): 47 to 109 s each on one H100.", "relaxations with a learned potential, and not DFT, 8 runs (576 atoms): 3 to 13 s each on one shared H100.", "r²SCAN relaxation of the host after the guest has left, in the dipole's cell, with a search for lower electronic states, in our DFT code (576 atoms): 47 s on one H100.", "HSE06 single point of the defect in the dipole's cell, with a search for lower electronic states, in our DFT code, 3 runs (576 atoms): 101 s each on one H100.", "HSE06 single point of the host alone in the dipole's cell, with a search for lower electronic states, in our DFT code (576 atoms): 93 s on one H100.", "r²SCAN relaxation of carriers that the clean core traps, in the dipole's cell, with a search for lower electronic states, in our DFT code (576 atoms): 52 s on one H200.", "r²SCAN relaxation of carriers that the clean core traps, in the dipole's cell, with a search for lower electronic states, in our DFT code (576 atoms): 54 s on one H100.", "HSE06 single point of carriers that the clean core traps, in the dipole's cell, with a search for lower electronic states, in our DFT code (576 atoms): 89 s on one H200.", "dielectric-dependent r²SCAN hybrid single point of the defect in the dipole's cell, with a search for lower electronic states, in our DFT code (576 atoms): 127 s on one H100.", "dielectric-dependent r²SCAN hybrid single point of the host alone in the dipole's cell, with a search for lower electronic states, in our DFT code (576 atoms): 113 s on one H200.", "r²SCAN relaxation of the host alone in the perfect supercell, with a search for lower electronic states, in our DFT code (576 atoms): 41 s on one H100.", "r²SCAN relaxation of the defect in the perfect supercell, with a search for lower electronic states, in our DFT code, 4 runs (576 atoms): 44 to 88 s each on one H100.", "HSE06 single point of the defect in the perfect supercell, with a search for lower electronic states, in our DFT code (576 atoms): 101 s on one H100.", "HSE06 single point of the host alone in the perfect supercell, with a search for lower electronic states, in our DFT code (576 atoms): 87 s on one H200.", "dielectric-dependent r²SCAN hybrid single point of the defect in the perfect supercell, with a search for lower electronic states, in our DFT code (576 atoms): 128 s on one H100.", "dielectric-dependent r²SCAN hybrid single point of the host alone in the perfect supercell, with a search for lower electronic states, in our DFT code (576 atoms): 114 s on one H200."]}